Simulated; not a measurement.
{"formula": "Ca2CrO3(PO4)", "space_group": "Cm", "property": "Bader charges", "method": {"name": "r²SCAN+U (U = 1 eV on Cr), with Bader's analysis of the density", "program": "our DFT code", "known_error": "In our tests on over 100 crystals, our DFT code's and VASP's mean charges of an element differed by 0.01 e in the median, and by about 0.3 e at most, in perchlorates, where our DFT code's match a calculation with all the electrons."}, "notes": ["Sites are numbered by element in the order of the structure's list, and are given only where an element's atoms differ by 0.05 e or more.", "A Bader charge is not an oxidation state: in a salt it's usually smaller, and in an alloy it also counts how the atoms share the space.", "Our own script averages the atoms' charges, and gives any maximum of the density on a bond between two like atoms of a non-metal or metalloid to those atoms.", "The remaining notes are on the crystal's structure and ground state.", "r²SCAN+U can choose the wrong magnetic order, or give one to a crystal that really has none."], "caution": "The crystal's structure or ground state is in some doubt; see the notes after the results.", "structure": {"cell": {"a": 7.051, "b": 9.156, "c": 4.79, "beta": 101.15}, "sites": [["Ca", "4b", 0, 0.1958, 0], ["Cr", "2a", 0.2874, 0, 0.5829], ["P", "2a", 0.7276, 0, 0.4124], ["O", "2a", 0.1395, 0, 0.2708], ["O", "2a", 0.5249, 0, 0.5069], ["O", "2a", 0.8782, 0, 0.6884], ["O", "4b", 0.2375, 0.3616, 0.2355], ["O", "4b", 0.2663, 0.148, 0.7811]], "relaxed_in": "r²SCAN+U (U = 1 eV on Cr)", "starting_structure": "a calculated one from the Open Quantum Materials Database"}, "values": {"mean_charges_e": {"Ca": 1.66, "Cr": 2.15, "P": 3.88, "O": -1.33}, "charges_of_unlike_sites_e": {"O1": -1.03, "O2": -1.42, "O3": -1.57, "O4": -1.58, "O5": -1.08}, "mean_basin_volumes_Å3": {"Ca": 12.4, "Cr": 7.6, "P": 2.8, "O": 16.6}}, "ground_state": {"method": "r²SCAN+U", "program": "our DFT code", "energy_above_hull_meV_per_atom": 98, "magnetic_order": "ferromagnetic", "kind_of_order_is_decided_in_this_method": false}, "notes_on_the_results": {"notes": ["The remaining notes are on the crystal's structure and ground state.", "The magnetic order is undecided, since the lowest states are too close to rank with confidence.", "The gap depends on the order: in r²SCAN+U and on the same k-points, another state, with opposed spins and no net moment, has a gap that is 0.24 eV wider.", "In our tests on oxides of tetravalent or pentavalent Cr, so narrow a gap in r²SCAN with a U was typically a quarter of HSE06's. So it may be several times too narrow, though the only one that we could set against measurement was too wide."]}, "run_times": {"this_property": ["Our DFT code, r²SCAN+U single point with Bader charges (11 atoms, 288 k-points, spin-polarised): 35 s on 16 vCPUs (AMD EPYC)."]}}